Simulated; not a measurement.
{"property": "core-level binding energies and their shifts (XPS)", "surface": "amorphous InGaZnO₄ with 6.9 OH per nm²", "species": "GaMe3 (trimethylgallium), after a reaction on the surface. It is split into C2H6Ga (bonded to the surface's O) and CH3 (bonded to the surface's Ga). Within the adsorbate 1 Ga–C bond opened. Within the slab 2 Ga–O bonds opened.", "structure_from": "r²SCAN+rVV10 in our DFT code relaxed it, after a search with a learned potential. That search was for the whole adsorbate and met this product on the way, so other products may lie lower, and the barrier to it wasn't calculated. In that functional it lies at -1.98 eV from the clean slab and the free adsorbate.", "series": ["Core levels of the products of the adsorption of compounds of Ga on amorphous InGaZnO₄ with 6.9 OH per nm², changing the ligands", "Core levels of the products of the adsorption of GaMe3 on hydroxylated amorphous oxides, changing the oxide"], "slab": "The slab was cut from a glass that the learned potential PET-MAD-S 1.6 quenched from the melt, and that r²SCAN+rVV10 relaxed to zero stress. Its lower part is held, and carries three split water molecules. That potential placed the water, and annealed the slab, and r²SCAN+rVV10 then chose among several forms. Here its cell has 55 O, 12 Zn, 12 In, 13 Ga, 23 H and 3 C in all, on 1.16 nm², which makes 0.86 of the added species per nm². This is one patch of 1.2 nm² of one glass, whose sites differ from each other and from other patches'. The clean face is metastable, as a rearranged form of a slab of 105 atoms lies about 0.4 eV lower in r²SCAN+rVV10.", "definition": "A binding energy is the energy that takes one electron out of that atom's core shell, with the other electrons relaxed and the nuclei held, as in the main line of an X-ray photoelectron spectrum (XPS). It counts from the clean face's vacuum level, with the substrate's own lines held where they are on the clean face, as spectra are aligned in practice. A measured spectrum counts from the sample's Fermi level, and so lies several eV lower, so it's the distances between the lines here, the substrate's included, that compare with one. A shift is this line less the other, so that a positive one is a higher binding energy. Its initial-state part is the change in the depth of the shell's Kohn–Sham level without a hole, and its final-state part is the rest, which is negative where the hole is better screened. Satellites, multiplets and vibrations are left out.", "method": "Plane-wave PAW DFT in VASP 6.6.1, in r²SCAN, HSE06 and PBEsol, all on that one structure, with a cutoff of 450 eV, real-space projectors, Gaussian smearing of 0.05 eV, the Γ point, and the Coulomb kernel cut off across the vacuum. The PAW files are O, Zn, In_d, Ga_d, H and C. Each energy is the difference of two self-consistent total energies, with and without the hole (ΔSCF). The hole is spherical and has no spin, and the rest of the core is frozen. The runs have no spin. The electron leaves the slab. Our own classical correction turns the thin slab, with a hole in every cell, into a thick solid with one hole. It treats the hole as a charge in a layered dielectric (after Komsa and Pasquarello, Phys. Rev. Lett. 110, 095505, 2013), whose permittivity is the slab's own answer to a field in r²SCAN. With a hole the bands' fillings are held, with few or no empty bands, so VASP's warnings of too few bands and of their order are expected. The energy is minimised until a step gains under 3 meV, or for at most 16 steps (twice, if those still gain over 30), in PBEsol from the ground state's orbitals, and then in each other functional from the last one's. That aims at the state which grows out of the ground state, though where the hole pulls an empty level down, electrons can drift into it. Charges are Bader's, from critic2, and count the hole's own. They're only a rough guide to a shift, since a hole makes its atom's basin swell, and the border between two atoms of one element moves easily. So a species' gain of Bader electrons overstates what the hole draws from the slab, most of all where its atom is bonded to the surface. A bond here is a distance within about 0.4 Å of the sum of two covalent radii.", "scale": "The calculation gives only differences, so each functional is made to match one measured line of each element, which no shift depends on: Ga 2p3/2 at 1116.4 eV from the Fermi level in gallium (as given by the X-Ray Data Booklet), with HSE06 made to match r²SCAN on GaMe3 gas instead; C 1s at 290.84 eV in CH4 gas (as given by Wang and Chong, 2025); O 1s at 539.9 eV in H2O gas (as given by Ozaki et al., 2016); In 3d5/2 at 443.9 eV from the Fermi level in indium (as given by the X-Ray Data Booklet), with HSE06 made to match r²SCAN on InMe3 gas instead; Zn 2p3/2 at 1021.8 eV from the Fermi level in zinc (as given by the X-Ray Data Booklet), with HSE06 made to match r²SCAN on ZnMe2 gas instead. ", "known_errors": "Our lab check was on OH, water and small molecules on oxides, half of them on TiO₂. r²SCAN missed 14 measured shifts between two lines of one element in one sample by 0.30 eV on average, or 11% of their mean size (HSE06 by 0.31 eV and PBEsol by 0.29 eV), and by 1.1 at most, and had the right sign in 14 of the 14 of 0.2 eV or more. It missed 4 distances between lines of unlike elements by 0.34 eV on average, or 0.16% (HSE06 by 0.26 eV and PBEsol by 0.53 eV), and by 0.5 at most. That met our own marks. It had no case like this one, with such a species on this sort of substrate, so these values' errors may be larger. The scale of Ga, In and Zn is set in a metallic crystal, and carries over to other materials less well. On such scales r²SCAN's binding energies of gases were off from measurements by -0.1 to +0.1 eV for Sn, -1.2 to -0.3 eV for Ti, -1.1 to -0.3 eV for Cr, +0.3 to +0.4 eV for Fe and +0.2 to +0.9 eV for Co (at most 0.3%), and no other element was tested. A distance between such a line and another element's has that error too, and shifts between like compounds should be surer. On the molecules by which we chose the PAW files, r²SCAN's shifts differed on average from those of all-electron PySCF, whose whole core relaxes, by 0.04 eV for Ga (2%; 4 molecules; 0.29 eV in the final-state part alone), 0.05 eV for C (1%; 10 molecules; 0.03 eV in the final-state part alone), 0.03 eV for O (2%; 8 molecules; 0.05 eV in the final-state part alone), 0.04 eV for In (2%; 3 molecules; 0.08 eV in the final-state part alone) and 0.14 eV for Zn (6%; 3 molecules; 0.29 eV in the final-state part alone). In tests on a few insulators and semiconductors, a line moved by 0.03 eV on average and 0.16 at most with the holes twice as far apart, at the same coverage (21 holes, in PBEsol); by 0.03 eV on average and 0.10 at most with a thicker slab (9 holes, in PBEsol); by 0.01 eV on average and 0.08 at most with a finer k-mesh (15 holes, in PBEsol); by 0.03 eV on average and 0.13 at most with a cutoff of 600 eV and exact projectors (9 holes, in r²SCAN). Between our thin slabs of one compound, the distance of the substrate's own lines from each other varies by up to about 0.4 eV (0.7 in SrTiO₃). No shift of a surface species from a free molecule was checked against measurements, and such a one also has the error of the face's vacuum level. The lines are for this coverage, and include the field of the species in the other cells. In three PBEsol tests outside metals, a quarter of the coverage moved a line by 0.14 to 0.37 eV, or 14 to 27% of the species' change to the vacuum level. A line also depends on its structure: bonds 0.02 Å shorter moved one molecule's Hf 4f by 0.22 eV.", "substrate": {"about": "Its own lines are of a hole on one atom near the clean slab's middle, which is only 5 Å under its outermost atoms, moved by their initial-state shifts to the mean of that element's atoms there.", "binding_energy_eV": {"In 3d5/2": {"r²SCAN": 448.97, "HSE06": 449.05, "PBEsol": 448.82}, "Ga 2p3/2": {"r²SCAN": 1121.72, "HSE06": 1121.84, "PBEsol": 1121.49}, "Zn 2p3/2": {"r²SCAN": 1025.85, "HSE06": 1025.97, "PBEsol": 1025.75}, "O 1s": {"r²SCAN": 534.55, "HSE06": 534.54, "PBEsol": 534.64}}, "standard_deviation_of_those_atoms'_levels_in_r²SCAN_eV": {"In": 0.35, "Ga": 0.36, "Zn": 0.21, "O": 0.43}, "electronic_permittivity_in_the_slab's_middle_in_r²SCAN": 4.1, "change_of_the_vacuum_level_from_the_clean_face's_in_r²SCAN_eV": 0.12}, "lines": [{"line": "Ga 2p3/2", "atom": "Ga1", "which_is": "Ga in C2H6Ga, bonded to 2 C, and to 2 O of the surface", "atoms_like_it_with_itself": 1, "bond_lengths_ang": {"C": [1.96, 1.96], "surface O": [1.9, 2.03]}, "height_over_the_clean_face's_outermost_heavy_atom_ang": 0.7, "binding_energy_eV": {"r²SCAN": 1121.77, "HSE06": 1121.82, "PBEsol": 1121.63}, "shifts": [{"from": "the substrate's own line", "eV": {"r²SCAN": 0.05, "HSE06": -0.02, "PBEsol": 0.14}, "initial-state_part_in_r²SCAN_eV": -0.06, "final-state_part_in_r²SCAN_eV": 0.11}, {"from": "free GaMe3's Ga bonded to 3 C", "eV": {"r²SCAN": -1.39, "HSE06": -1.34, "PBEsol": -1.44}, "initial-state_part_in_r²SCAN_eV": -0.42, "final-state_part_in_r²SCAN_eV": -0.97}], "in_r²SCAN": {"bader_charge_without_and_with_the_hole_e": [1.5, 1.82], "species'_gain_of_bader_electrons_with_the_hole": 0.26, "correction_for_the_hole's_images_already_included_eV": 2.99}}, {"line": "C 1s", "atom": "C2", "which_is": "C in CH3, bonded to 3 H, and to Ga of the surface", "atoms_like_it_with_itself": 1, "bond_lengths_ang": {"H": [1.09, 1.09, 1.09], "surface Ga": [1.95]}, "height_over_the_clean_face's_outermost_heavy_atom_ang": 0.9, "binding_energy_eV": {"r²SCAN": 288.37, "HSE06": 288.4, "PBEsol": 288.42}, "shifts": [{"from": "free GaMe3's C bonded to 3 H and Ga", "eV": {"r²SCAN": -1.2, "HSE06": -1.19, "PBEsol": -1.26}, "initial-state_part_in_r²SCAN_eV": -0.1, "final-state_part_in_r²SCAN_eV": -1.1}], "in_r²SCAN": {"bader_charge_without_and_with_the_hole_e": [-0.38, -1.24], "species'_gain_of_bader_electrons_with_the_hole": 0.37, "correction_for_the_hole's_images_already_included_eV": 2.98}}, {"line": "C 1s", "atom": "C3", "which_is": "C in C2H6Ga, bonded to 3 H and Ga", "atoms_like_it_with_itself": 2, "bond_lengths_ang": {"H": [1.09, 1.09, 1.09], "Ga": [1.96]}, "height_over_the_clean_face's_outermost_heavy_atom_ang": 2.5, "binding_energy_eV": {"r²SCAN": 288.57, "HSE06": 288.61, "PBEsol": 288.64}, "shifts": [{"from": "free GaMe3's C bonded to 3 H and Ga", "eV": {"r²SCAN": -1.01, "HSE06": -0.99, "PBEsol": -1.03}, "initial-state_part_in_r²SCAN_eV": -0.05, "final-state_part_in_r²SCAN_eV": -0.96}], "in_r²SCAN": {"bader_charge_without_and_with_the_hole_e": [-0.44, -1.22], "species'_gain_of_bader_electrons_with_the_hole": 0.18, "range_of_the_like_atoms'_initial-state_shifts_from_this_one_eV": [0.0, 0.08], "correction_for_the_hole's_images_already_included_eV": 3.24}}, {"line": "O 1s", "atom": "O4", "which_is": "surface O bonded to Ga and Zn, and to Ga of the species", "atoms_like_it_with_itself": 1, "bond_lengths_ang": {"Ga": [1.85], "Zn": [1.92], "species Ga": [1.9]}, "height_over_the_clean_face's_outermost_heavy_atom_ang": -0.6, "binding_energy_eV": {"r²SCAN": 535.15, "HSE06": 535.13, "PBEsol": 535.27}, "shifts": [{"from": "the substrate's own line", "eV": {"r²SCAN": 0.61, "HSE06": 0.6, "PBEsol": 0.62}, "initial-state_part_in_r²SCAN_eV": 0.1, "final-state_part_in_r²SCAN_eV": 0.51}], "in_r²SCAN": {"bader_charge_without_and_with_the_hole_e": [-1.28, -0.78], "correction_for_the_hole's_images_already_included_eV": 2.79}}, {"line": "Ga 2p3/2", "atom": "Ga5", "which_is": "surface Ga bonded to 3 O, and to C of the species", "atoms_like_it_with_itself": 1, "bond_lengths_ang": {"O": [1.87, 1.89, 1.96], "species C": [1.95]}, "height_over_the_clean_face's_outermost_heavy_atom_ang": -1.0, "binding_energy_eV": {"r²SCAN": 1121.74, "HSE06": 1121.82, "PBEsol": 1121.56}, "shifts": [{"from": "the substrate's own line", "eV": {"r²SCAN": 0.02, "HSE06": -0.02, "PBEsol": 0.07}, "initial-state_part_in_r²SCAN_eV": -0.17, "final-state_part_in_r²SCAN_eV": 0.19}], "in_r²SCAN": {"bader_charge_without_and_with_the_hole_e": [1.69, 2.04], "correction_for_the_hole's_images_already_included_eV": 2.77}}, {"line": "O 1s", "atom": "O6", "which_is": "surface O bonded to H and In, and to Ga of the species", "atoms_like_it_with_itself": 1, "bond_lengths_ang": {"H": [0.96], "In": [2.14], "species Ga": [2.03]}, "height_over_the_clean_face's_outermost_heavy_atom_ang": 0.1, "binding_energy_eV": {"r²SCAN": 536.98, "HSE06": 536.98, "PBEsol": 536.92}, "shifts": [{"from": "the substrate's own line", "eV": {"r²SCAN": 2.43, "HSE06": 2.45, "PBEsol": 2.28}, "initial-state_part_in_r²SCAN_eV": 1.22, "final-state_part_in_r²SCAN_eV": 1.21}], "in_r²SCAN": {"bader_charge_without_and_with_the_hole_e": [-1.29, -0.81], "correction_for_the_hole's_images_already_included_eV": 2.87}}, {"line": "Ga 2p3/2", "atom": "Ga7", "which_is": "surface Ga bonded to 4 O", "atoms_like_it_with_itself": 1, "bond_lengths_ang": {"O": [1.85, 1.85, 1.89, 1.91]}, "height_over_the_clean_face's_outermost_heavy_atom_ang": -2.1, "binding_energy_eV": {"r²SCAN": 1122.35, "HSE06": 1122.5, "PBEsol": 1122.11}, "shifts": [{"from": "the substrate's own line", "eV": {"r²SCAN": 0.63, "HSE06": 0.66, "PBEsol": 0.62}, "initial-state_part_in_r²SCAN_eV": 0.43, "final-state_part_in_r²SCAN_eV": 0.2}], "in_r²SCAN": {"bader_charge_without_and_with_the_hole_e": [1.88, 2.25], "correction_for_the_hole's_images_already_included_eV": 2.66}}], "agreement_of_the_functionals": {"shifts_whose_sign_they_agree_on": 6, "shifts_whose_sign_they_disagree_on": 0, "other_shifts_within_0.1_eV_of_zero_in_one_or_more": 2, "their_mean_span": "0.09 eV, or 10% of the shifts' mean size"}, "clean_face's_top_atoms'_binding_energies_in_r²SCAN_eV": ["O bonded to H, Ga and In, 2.7 Å deep: 535.99", "O bonded to H, Ga and In, 0.3 Å deep: 537.20", "Ga bonded to 4 O, 2.0 Å deep: 1121.90", "Ga bonded to 4 O, 2.5 Å deep: 1122.23", "O bonded to H and Ga, 0.0 Å deep: 536.09", "O bonded to H and Ga, 0.4 Å deep: 536.46", "O bonded to H and 2 Zn, 1.8 Å deep: 536.45", "O bonded to H, In and Zn, 0.5 Å deep: 535.83", "Ga bonded to 5 O, 1.8 Å deep: 1122.26"], "structure": {"about": "In Å, with z along the outward normal. The atoms with lines are numbered, and the rest of the species and the slab's nearest atoms follow.", "cell_ang": [[10.829, 0.0, 0.0], [0.318, 10.751, 0.0], [0.0, 0.0, 25.0]], "atoms": ["Ga1 0.00 0.00 0.00", "C2 -4.20 -0.06 0.18", "C3 -0.83 0.12 1.77", "O4 -1.09 0.76 -1.36", "Ga5 -4.31 0.19 -1.75", "O6 -0.36 -1.88 -0.66", "Ga7 -1.15 -0.36 -2.84", "H -4.14 -1.12 0.43", "H -5.10 0.34 0.64", "H -3.33 0.44 0.59", "C 1.90 0.25 -0.40", "H 2.25 1.22 -0.04", "H 2.14 0.22 -1.47", "H 2.52 -0.49 0.13", "H -1.23 1.12 1.94", "H -1.65 -0.59 1.89", "H -0.09 -0.09 2.54", "H -1.15 -2.23 -0.25", "O -0.09 -1.69 -3.56", "O -5.96 -0.41 -2.38", "O -3.79 1.89 -2.40", "O -2.97 -0.85 -2.72", "O -0.24 0.91 -3.95", "Zn -1.93 2.41 -1.86", "H 2.64 -1.81 -1.37", "In 0.44 -3.23 -2.11", "H 2.13 2.83 -1.73", "H -6.18 0.00 -3.23", "H 0.26 1.52 -3.39", "O 1.67 2.82 -2.57", "O 2.53 -2.59 -1.93", "In 1.18 -0.41 -5.00", "Ga -3.56 -2.52 -3.25", "O -1.59 -0.36 -6.05", "Ga -5.03 3.26 -2.61", "O -4.81 -0.16 -5.07", "O 0.27 -5.15 -1.22", "O -2.26 -3.79 -2.79", "O -6.26 3.48 -1.29", "H -0.41 -5.36 -0.57", "O -1.26 3.66 -3.34"]}, "run_times": ["the ground state of a slab in VASP, in PBEsol and then r²SCAN and then HSE06, with its answer to a field (118 atoms): 1,926 s on 16 vCPUs (AMD EPYC).", "a core hole of a slab in VASP, in PBEsol and then r²SCAN and then HSE06, 7 runs (118 atoms): 800 to 1,823 s each on 16 vCPUs (AMD EPYC, Intel Xeon)."]}